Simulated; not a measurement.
{"material": "amorphous Si₂N₂O", "defect": "O in place of N", "method": "These results are calculated by density functional theory, in the hybrid HSE06 unless a key names another functional. The film is modelled by 6 periodic cells, with no surface, which were chosen from 32 for a low energy, a wide gap and few dangling bonds. First the learned potential PET-MAD-S 1.6 quenched 1 from the melt at about 60 K/ps, with springs to keep hot anions from pairing; learned NEP potentials quenched 5 from the melt at about 4 K/ps and a chosen density, with springs against gas molecules, and the learned PET-MAD-S 1.6 annealed those. r²SCAN then aged each by keeping whichever of over 100 local disturbances lowered it, and r²SCAN+rVV10 relaxed it to zero stress. Plain r²SCAN then relaxed its atoms once more. Each site is a random N atom of a cell. The film only relaxes about the defect, and isn't melted or annealed with it, so an impurity that was there during growth may be bonded otherwise. Our plane-wave PAW DFT code relaxed each charge at fixed volume and spin, first in r²SCAN (500 eV) from distorted starts and from the neighbouring charges' structures, and then in HSE06 (450 eV) from the best of those, at the k-point (¼, ¼, ¼), with Γ too for the band edges. Spin–orbit coupling and zero-point motion are left out. Charged cells have Kumagai and Oba's correction, and vertical levels that of Gake et al., both in our own code, with the film's dielectric constants from perturbation theory in r²SCAN, at Γ in one to three of its cells.", "known_error": "In our tests, mostly on vacancies, H and main-group guests in oxides and nitrides, a site's thermodynamic level in HSE06 moved by 0.05 eV in VASP at the same structures (root mean square), by 0.2 in a cell four times as large, and by 0.2 with 60% more starts, which moved a mean of six sites by 0.1. Most hardly moved, and a few by 1 eV or more. Those starts moved HSE06's vertical levels by 0.4 eV, and formation energies in both HSE06 and r²SCAN by 0.2, apart from two sites in Si₃N₄. Where we compared them, HSE06's gaps of such cells lay from about 1.5 eV under measured ones (SiO₂ and AlN) to about 1 over (Nb₂O₅), so whether a level near an edge is in a real film's gap isn't settled.", "check_against_measurements": "We found no measured level of an identified defect in an amorphous nitride. In HSE06, eleven vertical levels in amorphous oxides were 0.9 eV from measured absorption, photoemission and detrapping energies (root mean square), which misses our bar of 0.6, though an absorption also has the attraction that these leave out. The error in a change was 1.2 eV, against 2.1 for predicting none. HSE06's thermodynamic levels in two silicate glasses failed against redox potentials in melts: under 80% of pairs were in order, and changes were worse than predicting none. A melt compensates each charge and these cells don't, and the errors follow the defect's charge, by about 1 eV for each unit.", "warnings": ["Some of these results are doubtful; see the notes after them."], "definitions": "A level is the Fermi level at which two relaxed charges are equal in energy, whatever barrier lies between them. A vertical level keeps the atoms of its first charge, and has no attraction between electron and hole. Each method's edges are its own highest filled and lowest empty levels of the same cell with nothing added. They can be tail states, and they and the film's own traps can lie on the miscoordinated atoms that a fast quench leaves. U is the level at which a charge gains an electron less that at which it loses one. It is given only at sites where every carrier is on or beside the defect, so its mean needn't be the difference of the mean levels. A carrier counts as spread if under about half of it lies in a sphere of 15 atoms' volume. So small a cell can't hold a shallow, hydrogen-like state. A state with no unpaired electron is spin-restricted. Each method has its own state of each charge, which is the lowest that it found, except that one with a spread carrier has to be 0.7 eV lower to count, and one with a carrier trapped elsewhere 0.5 eV. Charges that weren't tried can be lower, as the film itself can trap further carriers. A bond is any contact within 0.45 Å of the covalent radii's sum that no third atom bridges at over 80°. Formation energies have the Fermi level at the method's own valence edge, and exchange atoms with O₂ molecules and N₂ molecules. They leave out what the glass itself gained, where undoing the defect shows a gain. An atom's spin or share is that in its Voronoi cell.", "charges_tried": ["+1", "0", "−1"], "site": "3 of 6", "place_angstrom": [6.72, 2.89, 4.08], "bonds_of_the_N_that_was_there_in_r2scan": "Si at 1.71, Si at 1.73, Si at 1.73 Å", "the_host_cells_atoms_by_number_of_bonds_in_r2scan": {"N": {"2": 1, "3": 42, "4": 1}, "O": {"2": 22}, "Si": {"4": 44}}, "structure_before_relaxing_made_from_the_r2scan_host": {"lattice_angstrom": [[10.882, 0.043, 0.028], [0.043, 10.531, -0.112], [0.028, -0.112, 10.928]], "positions_angstrom": {"N1": [3.54, 1.75, 7.59], "N2": [4.37, 1.35, 4.31], "N3": [6.91, 5.54, 5.62], "N4": [8.77, 7.48, 9.7], "N5": [7.25, 0.51, 3.97], "N6": [9.35, 7.92, 1.51], "N7": [2.83, 6.59, 3.69], "N8": [6.58, 8.0, 3.61], "N9": [4.87, 3.47, 5.88], "N10": [1.33, 0.74, 10.61], "N11": [2.66, 8.43, 6.0], "N12": [3.5, 10.51, 1.54], "N13": [9.22, 5.3, 0.28], "N14": [0.47, 10.29, 5.78], "N15": [8.69, 10.05, 10.65], "N16": [6.85, 6.48, 1.31], "N17": [10.92, 7.11, 3.71], "N18": [3.89, 5.09, 1.37], "N19": [2.04, 6.16, 10.32], "N20": [1.95, 9.88, 8.11], "N21": [6.34, 1.31, 6.62], "N22": [5.47, 5.63, 9.98], "N23": [1.88, 7.98, 1.6], "N24": [10.77, 5.55, 8.6], "N25": [2.93, 4.0, 3.85], "N26": [4.69, 7.68, 1.34], "N27": [8.09, 1.67, 8.77], "N28": [4.8, 7.43, 5.56], "N29": [7.58, 9.65, 8.17], "N30": [2.05, 2.85, 5.73], "N31": [10.25, -0.04, 8.55], "N32": [5.35, 5.42, 3.75], "N33": [8.02, 5.11, 8.52], "N34": [9.54, 5.86, 6.01], "N35": [0.86, 2.49, 1.92], "N36": [0.3, 8.65, 10.29], "N37": [3.69, 9.12, 3.49], "N38": [1.55, 3.73, 10.6], "N39": [7.3, 3.44, 10.73], "N40": [10.88, 4.27, 4.09], "N41": [4.73, 9.72, 7.41], "N42": [5.84, 3.13, 8.7], "N43": [8.96, 3.05, 2.29], "O44": [6.29, 0.71, 10.39], "O45": [0.34, 7.77, 7.07], "O46": [1.95, 0.72, 3.89], "O47": [6.03, 8.27, 9.91], "O48": [2.86, 8.91, 10.51], "O49": [10.34, 1.63, 4.09], "O50": [3.95, 7.26, 8.25], "O51": [1.28, 5.48, 6.0], "O52": [9.19, 1.22, 6.46], "O53": [0.64, 2.01, 7.7], "O54": [7.22, 1.41, 1.57], "O55": [8.78, 5.78, 3.1], "O56": [8.95, 8.87, 4.18], "O57": [8.04, 3.49, 6.53], "O58": [10.03, 2.57, 10.71], "O59": [1.28, 5.42, 1.89], "O60": [6.84, 9.31, 5.75], "O61": [6.55, 7.17, 7.9], "O62": [6.74, 9.43, 1.44], "O63": [3.84, 0.51, 9.84], "O64": [0.08, 9.72, 2.98], "O65": [2.2, 4.15, 8.12], "Si66": [9.97, 5.73, 4.25], "Si67": [1.35, 4.88, 9.32], "Si68": [1.69, 7.78, 10.83], "Si69": [1.44, 6.79, 2.74], "Si70": [4.1, 8.18, 6.9], "Si71": [7.39, 8.16, 8.93], "Si72": [6.05, 1.45, 4.75], "Si73": [6.26, 7.97, 1.94], "Si74": [8.14, 5.13, 6.73], "Si75": [8.88, 3.58, 0.58], "Si76": [2.27, 5.05, 0.65], "Si77": [10.57, 2.9, 3.01], "Si78": [2.83, 0.15, 0.1], "Si79": [5.19, 6.1, 0.76], "Si80": [2.08, 2.7, 7.38], "Si81": [3.43, 8.73, 1.81], "Si82": [6.05, 4.27, 4.82], "Si83": [6.04, 6.73, 4.68], "Si84": [7.97, 2.02, 7.12], "Si85": [0.76, 10.09, 9.39], "Si86": [3.78, 5.25, 3.12], "Si87": [1.28, 9.05, 6.69], "Si88": [0.08, 6.16, 6.92], "Si89": [3.43, 7.88, 4.6], "Si90": [3.47, 0.17, 8.29], "Si91": [5.33, 7.04, 9.05], "Si92": [7.73, 2.02, 2.98], "Si93": [10.62, 0.82, 7.11], "Si94": [6.78, 2.12, 9.77], "Si95": [1.5, 4.24, 4.89], "Si96": [6.36, 10.09, 7.05], "Si97": [6.67, 4.49, 9.46], "Si98": [7.17, 0.12, 0.64], "Si99": [3.39, 0.25, 3.37], "Si100": [0.43, 0.3, 4.22], "Si101": [3.54, 2.79, 4.89], "Si102": [10.03, 8.44, 3.06], "Si103": [8.55, 6.32, 1.54], "Si104": [0.7, 2.42, 0.31], "Si105": [5.05, 2.54, 7.3], "Si106": [9.27, 5.8, 9.52], "Si107": [8.68, 0.1, 9.11], "Si108": [9.56, 8.53, 10.86], "Si109": [7.42, 9.37, 4.25], "O110": [6.72, 2.89, 4.08]}}, "gap_in_hse06_ev": 4.23, "gap_in_r2scan_ev": 3.28, "levels": [{"charges": "+1/0", "above_valence_edge_in_hse06_ev": 2.77, "below_conduction_edge_in_hse06_ev": 1.47, "above_valence_edge_in_r2scan_ev": 2.02, "notes_on_hse06": ["Here the spin changes on the atoms beside the O, and hardly on the O itself."]}, {"charges": "0/−1", "above_valence_edge_in_hse06_ev": 1.35, "below_conduction_edge_in_hse06_ev": 2.88, "above_valence_edge_in_r2scan_ev": 0.83, "notes_on_hse06": ["Here the spin changes on the atoms beside the O, and hardly on the O itself."]}, {"charges": "+1/−1", "above_valence_edge_in_hse06_ev": 2.06, "below_conduction_edge_in_hse06_ev": 2.17, "above_valence_edge_in_r2scan_ev": 1.42}], "vertical_levels": [{"from_charge": "0", "to_charge": "+1", "above_valence_edge_in_hse06_ev": -0.4, "below_conduction_edge_in_hse06_ev": 4.63, "notes_on_hse06": ["Here it lies within the valence band."]}, {"from_charge": "0", "to_charge": "−1", "above_valence_edge_in_hse06_ev": 3.71, "below_conduction_edge_in_hse06_ev": 0.52}], "u_by_charge_in_hse06_ev": {"0": -1.41}, "states_in_hse06": [{"charge": "+1", "unpaired_electrons": 0, "lowest_of_the_charges_tried_at_fermi_levels": "below 2.06 eV", "formation_energy_in_hse06_ev": -3.12, "formation_energy_in_r2scan_ev": -2.48, "correction_included_in_hse06_ev": 0.25, "bonds_of_the_added_O": "Si at 1.63, Si at 1.64 Å", "unpaired_electrons_tried_in_either_method": [0], "starts": {"HSE06": 1, "r²SCAN": 9}, "largest_force_ev_per_angstrom": 0.008, "relaxed_positions_of_atoms_that_moved_over_0.15_angstrom": {"N4": [8.81, 7.36, 9.61], "N9": [4.79, 3.52, 5.99], "N15": [8.64, 9.76, 10.39], "N29": [7.57, 9.59, 8.02], "O44": [6.56, 0.9, 10.97], "O49": [10.1, 1.49, 3.87], "O54": [8.66, 0.52, 1.75], "O56": [8.94, 8.99, 4.04], "O60": [6.77, 9.42, 5.61], "Si77": [10.6, 3.05, 2.91], "Si82": [5.95, 4.34, 4.97], "Si92": [8.57, 1.49, 3.01], "Si98": [7.53, -0.06, 0.75], "Si107": [8.66, 0.0, 8.98], "Si108": [9.63, 8.39, 10.74], "O110": [6.63, 3.02, 4.27]}}, {"charge": "0", "unpaired_electrons": 1, "carriers": "on or beside the defect", "formation_energy_in_hse06_ev": -0.35, "formation_energy_in_r2scan_ev": -0.45, "bonds_of_the_added_O": "Si at 1.63, Si at 1.63 Å", "atoms_with_most_spin": [{"atom": "Si72", "spin": 0.62, "from_the_added_atom_angstrom": 1.6, "bonds": "O at 1.63, N at 1.74, N at 1.75 Å"}, {"atom": "N5", "spin": 0.12, "from_the_added_atom_angstrom": 2.6, "bonds": "Si at 1.75, Si at 1.77, Si at 1.78 Å"}], "other_minima": [{"uncorrected_energy_over_this_in_hse06_ev": 0.12, "unpaired_electrons": 1}], "unpaired_electrons_tried_in_either_method": [1], "starts": {"HSE06": 2, "r²SCAN": 17}, "largest_force_ev_per_angstrom": 0.015, "relaxed_positions_of_atoms_that_moved_over_0.15_angstrom": {"N2": [4.32, 1.51, 4.05], "N4": [8.81, 7.35, 9.62], "N5": [7.31, 0.69, 3.83], "N15": [8.64, 9.74, 10.38], "N21": [6.33, 1.32, 6.89], "O44": [6.58, 0.89, 10.93], "O49": [10.12, 1.47, 3.86], "O54": [8.73, 0.52, 1.68], "O56": [8.92, 9.05, 4.04], "O60": [6.8, 9.46, 5.65], "Si72": [5.95, 1.74, 3.49], "Si77": [10.64, 3.06, 2.9], "Si82": [5.94, 4.34, 4.94], "Si92": [8.64, 1.47, 2.97], "Si98": [7.55, -0.04, 0.73], "Si99": [3.28, 0.34, 3.3], "Si108": [9.62, 8.38, 10.74], "Si109": [7.37, 9.5, 4.17], "O110": [6.56, 3.15, 4.03]}}, {"charge": "−1", "unpaired_electrons": 0, "carriers": "on or beside the defect", "lowest_of_the_charges_tried_at_fermi_levels": "above 2.06 eV", "formation_energy_in_hse06_ev": 1.0, "formation_energy_in_r2scan_ev": 0.37, "correction_included_in_hse06_ev": 0.25, "bonds_of_the_added_O": "Si at 1.65, Si at 1.66 Å", "shortest_new_or_shortened_unbridged_contacts_between_the_films_cations": ["Si72–Si82 at 2.42 Å"], "unpaired_electrons_tried_in_either_method": [0, 2], "starts": {"HSE06": 1, "r²SCAN": 41}, "largest_force_ev_per_angstrom": 0.02, "relaxed_positions_of_atoms_that_moved_over_0.15_angstrom": {"N2": [4.32, 1.57, 4.1], "N4": [8.82, 7.36, 9.6], "N5": [7.24, 0.78, 3.9], "N9": [4.72, 3.56, 6.07], "N15": [8.59, 9.71, 10.35], "N21": [6.29, 1.34, 6.89], "N29": [7.57, 9.62, 8.01], "O44": [6.42, 0.81, 10.73], "O54": [8.43, 0.76, 1.5], "O56": [8.88, 9.08, 4.02], "O60": [6.74, 9.48, 5.63], "Si72": [5.98, 2.01, 3.92], "Si82": [5.94, 4.2, 4.96], "Si92": [7.92, 1.81, 2.59], "Si98": [7.39, -0.07, 0.61], "Si107": [8.66, 0.02, 8.97], "Si108": [9.61, 8.39, 10.74], "Si109": [7.34, 9.57, 4.17], "O110": [6.41, 2.43, 2.37]}}], "notes_on_the_results": {"warnings": ["In Si₃N₄, in both HSE06 and r²SCAN, a longer search lowered a few sites of defects in place of N by 2 eV or more, as the network rebonded about them, so these formation energies are the least settled."]}}